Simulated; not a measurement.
{"formula": "LiYPt2Ga2", "space_group": "P-3m1", "property": "optical response and colour of a metal", "method": {"name": "r²SCAN", "program": "dft", "known_error": "In our tests on 21 metals, its reflectance near 633 nm missed the measured one by 4 percentage points in the median, but by 19 to 28 in copper, TiN and AuAl₂, and in an earlier test by 38 in VN."}, "notes": ["The spectrum is that of independent particles, without local fields or spin–orbit coupling. The free electrons' damping isn't calculated, but taken as 0.1 eV. The transitions between bands are smeared by 0.1 eV, and their lifetimes, which would smooth peaks and dips, are left out.", "A reflectance is a flat surface's at normal incidence, and the colour is that of its mirror reflection in daylight. They and ε are means over polarisations. The film is free-standing and has that mean ε, and the sunlight is AM1.5G. The sphere is far smaller than the wavelength, and a value for a range is a mean over photon energy. The dip is the lowest clear local minimum from 390 to 750 nm, and its place is only rough.", "The lowest plasmon is taken as the first energy at which ε₁ rises through zero with an ε₂ under 2, or under 5 if that zero is sharp. The strongest peak of energy loss can lie far higher."], "structure": {"cell": {"a": 4.334, "c": 6.446}, "sites": [["Li", "1a", 0, 0, 0], ["Y", "1b", 0, 0, 0.5], ["Pt", "2d", "1/3", "2/3", 0.222], ["Ga", "2d", "1/3", "2/3", 0.815]], "relaxed_in": "r²SCAN", "starting_structure": "a calculated one from the Alexandria database"}, "values": {"unscreened_plasma_energy_of_free_electrons_eV": 6.0, "least_unscreened_plasma_energy_over_polarisations_eV": 5.29, "polarisation_of_plasmon_and_onset": "across c", "lowest_plasmon_eV": 6.89, "interband_onset_eV": null, "reflectance_percent": {"450 nm": 44, "550 nm": 62, "633 nm": 58, "650 nm": 57}, "permittivity_at_633_nm": {"ε1": -5.6, "ε2": 14}, "dip_in_reflectance": {"wavelength_nm": 420, "reflectance_percent": 39}, "interband_ε2": {"0.5 eV": 60, "0.75 eV": 42, "1 eV": 30, "1.25 eV": 15, "1.5 eV": 12, "2 eV": 14, "3 eV": 9.2, "5 eV": 6.7}, "plasmonic_quality_−ε1/ε2_at_633_nm": 0.4, "colour_CIELAB": {"L*": 82, "a*": -6, "b*": 14, "C*": 16}, "sunlight_absorbed_by_an_opaque_piece_percent": 33, "daylight_through_a_10_nm_film_percent": 35, "width_of_hyperbolic_range_eV": 0.0, "absorption_of_a_small_sphere_in_water_um2_per_um3": {"400 to 700 nm": 25, "700 to 1350 nm": 5.4}, "mean_interband_ε2_from_800_to_2500_nm": 29}, "ground_state": {"method": "r²SCAN", "program": "dft", "energy_above_hull_meV_per_atom": 0, "magnetic_order": "none"}, "notes_on_the_results": {"notes": ["The free electrons' plasma energy is 6.00 eV (6.3 across c and 5.3 along c). The plasmon is given for light polarised across c, where the crystal conducts best. That polarisation's ε₁ first rises through zero at 2.85 eV, but with an ε₂ of 5.5 that is too damped to count as a plasmon. The lowest zero that is sharp, or has little loss, is the plasmon at 6.89 eV. By axis, the lowest plasmons are: 6.89 eV (a zero at 2.85 eV is too damped) across c and none under 8 eV (a zero at 1.90 eV is too damped) along c.", "Up to 8 eV, the mean ε₂ of the transitions between bands has a local peak of 4.8 at 7.3 eV. For light polarised across c, the ε₂ of the transitions between bands is already over 1 at 0.3 eV, the lowest energy that is looked at, so no onset is given. A clear window, in which it stays under 1 just above the plasmon, is looked for only where the plasmon lies under 5 eV.", "At 633 nm, by axis, ε is −8.8 + 14i across c and 0.74 + 14i along c. Depending on the polarisation, it reflects 63% across c and 47% along c, a contrast of 16 points.", "Between 0.5 and 5 eV, a small sphere of it in water absorbs with its most prominent peak at 2.62 eV, where its cross-section for each volume is 40 μm² per μm³ and ε is −3.1 + 5.2i for the polarisation that absorbs most. By 5 eV that cross-section has risen further, to 74. The sphere's plasmon needs ε₁ near −3.5 and a small ε₂.", "From 2.86 eV to 4.19 eV, ε₁ is negative for one polarisation and positive for another, and that is the widest of several such stretches. But to count as hyperbolic it has to be larger in size than ε₂ in both, and no such range is 0.05 eV wide. Within that stretch it comes nearest at 3.12 eV, where ε is 1.6 + 7.4i across c and −5.6 + 14i along c."]}, "run_times": {"this_property": ["r²SCAN single point with independent-particle optics (6 atoms, 700 k-points, 86 bands, k·p interpolation between the k-points): 59 s on 4 vCPUs (Intel Xeon)."]}}